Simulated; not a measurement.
{"formula": "NaOsO3", "space_group": "Pnma", "property": "the elastic constants, and the bulk, shear and Young's moduli", "method": {"name": "small strains, starting from the crystal as relaxed in revPBE", "program": "our DFT code", "run_in": "revPBE", "as_run": ["Our DFT code strained the relaxed crystal, in revPBE."], "in_general": "The cell is strained slightly along each independent direction, its atoms are relaxed, and the elastic constants are read from the stresses, in the ground state's own method and magnetic order. The moduli are Hill's means for a dense polycrystal at 0 K. They say how a perfect crystal gives at first, and nothing of when it yields or breaks. Our DFT code, VASP or ABINIT gives the forces and stresses, and our own scripts fit the constants to them. Outside our DFT code they also relax the atoms, and they correct VASP's stress for its cutoff."}, "notes": ["Our DFT code strained the relaxed crystal, in revPBE."], "values": {"bulk_modulus_in_GPa": 145, "shear_modulus_in_GPa": 88, "Young's_modulus_in_GPa": 219}, "structure": {"cell": {"a": 5.456, "b": 7.688, "c": 5.42}, "sites": [["Na", "4c", 0.0276, 0.25, 0.4937], ["Os", "4a", 0, 0, 0], ["O", "4c", 0.4923, 0.25, 0.5735], ["O", "8d", 0.2146, 0.537, 0.7137]], "relaxed_in": "revPBE", "starting_structure": "a calculated one from the Materials Project"}, "notes_on_the_results": {"notes": ["Elastic constants in GPa (atoms relaxed under strains of about 1%, x along a and y in the plane of a and b): C₁₁ = 256, C₁₂ = 67.2, C₁₃ = 123, C₂₂ = 321, C₂₃ = 52.5, C₃₃ = 248, C₄₄ = 67.9, C₅₅ = 130, C₆₆ = 70.2.", "A polycrystal, by Hill's mean: bulk modulus 145 GPa, shear modulus 87.8 GPa, Young's modulus 219 GPa, Poisson's ratio 0.25."]}, "run_times": {"this_calculation": ["Our DFT code, revPBE relaxation in a fixed cell for the elastic constants, 7 runs (20 atoms, 1,296 k-points, spin-polarised): from 78 s (2 steps) to 15 min (5 steps) on 16 vCPUs, summing to 46 min.", "Our DFT code, revPBE single point for the elastic constants (20 atoms, 1,296 k-points, spin-polarised): 69 s on 16 vCPUs (AMD EPYC).", "Together these used 13 vCPU-hours."]}}